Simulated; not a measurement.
{"formula": "GaAlAs2", "space_group": "P-4m2", "property": "point defect", "of": {"defect": "Al on Ga's site"}, "method": {"name": "r²SCAN supercell at one k-point, searched from several starting structures in PBEsol, corrected for its size, and set against HSE06's band edges, with the energies of the states that are stable or nearly so from a larger supercell of 96 atoms", "program": "VASP 6.6.1, with our DFT code for the band edges and the permittivity, and pydefect 0.10.1 for the correction", "known_error": "This sort of defect wasn't checked systematically, but donors' levels deeper than 0.1 eV were 0.4 eV from measured ones on average, and anion vacancies' 0.6 eV; formation energies were 0.5 eV off for Schottky and Frenkel pairs, nearly all in halides, and a like calculation of neutral oxygen vacancies was 0.8 eV off; those tests had no larger supercell."}, "notes": ["Charges from +2 to −2 were calculated, in a supercell of 48 atoms whose images lie 10.6 Å apart. There, at one mean-value k-point, away from Γ, VASP relaxed 13 defect structures with PBEsol, and then, with r²SCAN, the best at each charge that the defect held. A relaxation stops, often at its first step in the second functional, once it is predicted to gain under 4 meV more in the first or 8 meV in the second, and that gain is counted. One that runs out of steps may have up to 50 meV left. The size correction (after Kumagai and Oba) uses a static permittivity of 11.7 to 11.8 by axis.", "An electron that might trap itself beside it wasn't sought. Only the nearest neighbours are listed, so longer bonds may be left out.", "The remaining notes are on the crystal's structure and ground state.", "The gap in r²SCAN is typically 20 to 30% too narrow, by our tests."], "caution": "Some of these results are doubtful; see the notes after them.", "structure": {"cell": {"a": 4.013, "c": 5.668}, "sites": [["Ga", "1a", 0, 0, 0], ["Al", "1c", 0.5, 0.5, 0.5], ["As", "2g", 0, 0.5, 0.2507]], "relaxed_in": "r²SCAN", "starting_structure": "an ordered model of a disordered alloy, made by putting other elements into a structure from the Materials Project or the Crystallography Open Database and relaxing it with the learned potential PET-OMat"}, "values": {"host_band_gap_eV": 1.84, "stable_charges": [0], "transition_levels": [], "formation_energy_with_fermi_level_at_valence_band_top_eV": {"0": -0.01}, "formation_energy_with_fermi_level_in_mid_gap_eV": -0.01, "growth_for_these_energies": {"favours_the_defect": "most", "chemical_potentials_from_elements_at_0_K_eV": {"Al": -0.34, "Ga": 0.0}, "in_equilibrium_with": ["solid AlAs from the Materials Project"]}}, "ground_state": {"method": "r²SCAN", "program": "our DFT code", "energy_above_hull_meV_per_atom": 4, "magnetic_order": "none"}, "notes_on_the_results": {"notes": ["Aligned by the mean electrostatic potential, HSE06's valence-band top lies 0.20 eV below r²SCAN's, and its conduction-band bottom 0.19 eV above r²SCAN's, whose gap is 1.45 eV with the supercell's settings. Unless it is said below, a deep level stays put while those edges move, so its depth changes by that edge's shift.", "With r²SCAN, VASP also relaxed the states that are stable or nearly so in a larger supercell, of 96 atoms whose images lie 13.9 Å apart, and corrected them likewise. That changed their energies by 0.00 eV at 0. The results include those changes, while the structures and any other state's energy are the first cell's. Counting from the valence-band top, the first cell alone gave no level in the gap.", "The defect is neutral at every Fermi level, with no level in the gap.", "At a charge of 0, it has 4 As at 2.46 Å, where Ga had 4 As at 2.46 Å.", "These energies put the crystal 4 meV per atom above its competing phases of other formulas, which is within the functional's error, so it is taken as level with them, which narrows the chemical potentials' range or fixes them.", "When neutral it costs about nothing, so it mixes freely with the host.", "Another form of this crystal is 1 meV per atom lower, so this one may be unstable to a distortion that this supercell can't hold."]}, "run_times": {"this_property": ["Our DFT code, r²SCAN single point (4 atoms, 96 k-points): 5 s on 4 vCPUs (AMD EPYC).", "Our DFT code, HSE06 single point with band energies (4 atoms, 245 k-points, bands at 2 k-points): 21 s on 16 vCPUs (AMD EPYC).", "Our DFT code, r²SCAN single point with band energies (4 atoms, 245 k-points, bands at 4 k-points): 5 s on 4 vCPUs (AMD EPYC).", "Our DFT code, r²SCAN DFPT Γ-point phonons, permittivity and Born charges with their ground state (4 atoms, 150 k-points, 968-point k-mesh for the density and further k-points of its own for the field's response): 52 s on 4 vCPUs (AMD EPYC).", "pydefect, finite-size charge corrections, 12 runs: 2 to 3 s each on 4 vCPUs (AMD EPYC), summing to 25 s.", "Its runs, timed or not, include those on the perfect crystal, and any on an element, but not those behind its hull of competing phases."]}}